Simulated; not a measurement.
{"formula": "C16H15NO3", "space_group": "P-1", "property": "electric field gradients and quadrupole couplings", "method": {"name": "r²SCAN+rVV10", "program": "dft", "known_error": "In our tests on 74 crystals, 83 quadrupole couplings of various elements lay typically 10% from the measured ones, and within 25% four times in five, though small ones can be far off."}, "notes": ["The gradients are for atoms at rest. Vzz is the tensor's principal value of largest size. A coupling is the size of eQVzz/h, for the isotope's tabulated quadrupole moment Q (Stone, IAEA, INDC(NDS)-0833, 2021). A site's number counts its element's sites in the structure's order.", "Our tests had no ²H, and no ¹⁴N in a molecule. Where water or a CH₃, NH₃ or NH₄ group turns, a measured coupling is an average, and can be far smaller.", "The remaining notes are on the crystal's structure and ground state.", "In a crystal of molecules, the gap in r²SCAN+rVV10 was typically 35 to 45% narrower than by G₀W₀ in our tests."], "caution": "Some of these results are doubtful; see the notes after them.", "structure": {"cell": {"a": 6.906, "b": 9.136, "c": 10.013, "alpha": 89.28, "beta": 77.48, "gamma": 70.61}, "sites": [["C", "2i", 0.0064, 0.2892, 0.162], ["C", "2i", 0.0197, 0.7166, 0.0841], ["C", "2i", 0.0432, 0.3447, 0.3846], ["C", "2i", 0.0661, 0.8509, 0.7849], ["C", "2i", 0.0692, 0.2482, 0.775], ["C", "2i", 0.1076, 0.2572, 0.0111], ["C", "2i", 0.1323, 0.3281, 0.2508], ["C", "2i", 0.1632, 0.6832, 0.5841], ["C", "2i", 0.2206, 0.5885, 0.8132], ["C", "2i", 0.2564, 0.6531, 0.0341], ["C", "2i", 0.2599, 0.8266, 0.8472], ["C", "2i", 0.2849, 0.186, 0.7349], ["C", "2i", 0.317, 0.5679, 0.6578], ["C", "2i", 0.3279, 0.1915, 0.9678], ["C", "2i", 0.3876, 0.9479, 0.3724], ["C", "2i", 0.411, 0.1583, 0.8297], ["H", "2i", 0.0301, 0.7328, 0.2984], ["H", "2i", 0.0564, 0.0367, 0.1838], ["H", "2i", 0.1137, 0.37, 0.4642], ["H", "2i", 0.231, 0.6811, 0.4748], ["H", "2i", 0.2217, 0.4787, 0.8572], ["H", "2i", 0.2228, 0.9078, 0.9357], ["H", "2i", 0.2838, 0.3415, 0.2083], ["H", "2i", 0.263, 0.9279, 0.4492], ["H", "2i", 0.318, 0.5309, 0.0573], ["H", "2i", 0.328, 0.7154, 0.0898], ["H", "2i", 0.3489, 0.4495, 0.618], ["H", "2i", 0.3841, 0.8474, 0.7693], ["H", "2i", 0.3765, 0.07, 0.3741], ["H", "2i", 0.4279, 0.1667, 0.0406], ["H", "2i", 0.4665, 0.5904, 0.6378], ["O", "2i", 0.1235, 0.8399, 0.6388], ["O", "2i", 0.3812, 0.9001, 0.2377], ["O", "2i", 0.41, 0.1458, 0.6054], ["N", "2i", 0.3289, 0.6637, 0.8867]], "relaxed_in": "r²SCAN+rVV10", "starting_structure": "a measured one from the Crystallography Open Database"}, "values": {"sites": {"C1": {"Vzz_1e21_V_per_m2": -0.4, "asymmetry": 1.0}, "C2": {"Vzz_1e21_V_per_m2": 2.29, "asymmetry": 0.18}, "C3": {"Vzz_1e21_V_per_m2": 2.24, "asymmetry": 0.72}, "C4": {"Vzz_1e21_V_per_m2": 3.33, "asymmetry": 0.57}, "C5": {"Vzz_1e21_V_per_m2": 1.69, "asymmetry": 0.21}, "C6": {"Vzz_1e21_V_per_m2": 1.91, "asymmetry": 0.41}, "C7": {"Vzz_1e21_V_per_m2": 2.69, "asymmetry": 0.67}, "C8": {"Vzz_1e21_V_per_m2": 3.73, "asymmetry": 0.13}, "C9": {"Vzz_1e21_V_per_m2": 1.85, "asymmetry": 0.69}, "C10": {"Vzz_1e21_V_per_m2": 2.13, "asymmetry": 0.57}, "C11": {"Vzz_1e21_V_per_m2": 2.12, "asymmetry": 0.39}, "C12": {"Vzz_1e21_V_per_m2": -3.34, "asymmetry": 0.59}, "C13": {"Vzz_1e21_V_per_m2": -0.67, "asymmetry": 0.29}, "C14": {"Vzz_1e21_V_per_m2": 1.79, "asymmetry": 0.19}, "C15": {"Vzz_1e21_V_per_m2": -5.09, "asymmetry": 0.92}, "C16": {"Vzz_1e21_V_per_m2": -3.32, "asymmetry": 0.63}, "H1": {"Vzz_1e21_V_per_m2": 2.92, "asymmetry": 0.08, "isotope": "2H", "quadrupole_coupling_size_MHz": 0.202, "highest_NQR_line_MHz": 0.155}, "H2": {"Vzz_1e21_V_per_m2": 2.7, "asymmetry": 0.07, "isotope": "2H", "quadrupole_coupling_size_MHz": 0.187, "highest_NQR_line_MHz": 0.143}, "H3": {"Vzz_1e21_V_per_m2": 2.92, "asymmetry": 0.06, "isotope": "2H", "quadrupole_coupling_size_MHz": 0.202, "highest_NQR_line_MHz": 0.155}, "H4": {"Vzz_1e21_V_per_m2": 2.73, "asymmetry": 0.06, "isotope": "2H", "quadrupole_coupling_size_MHz": 0.188, "highest_NQR_line_MHz": 0.144}, "H5": {"Vzz_1e21_V_per_m2": 2.71, "asymmetry": 0.04, "isotope": "2H", "quadrupole_coupling_size_MHz": 0.187, "highest_NQR_line_MHz": 0.142}, "H6": {"Vzz_1e21_V_per_m2": 2.71, "asymmetry": 0.05, "isotope": "2H", "quadrupole_coupling_size_MHz": 0.187, "highest_NQR_line_MHz": 0.143}, "H7": {"Vzz_1e21_V_per_m2": 2.74, "asymmetry": 0.06, "isotope": "2H", "quadrupole_coupling_size_MHz": 0.189, "highest_NQR_line_MHz": 0.145}, "H8": {"Vzz_1e21_V_per_m2": 2.6, "asymmetry": 0.04, "isotope": "2H", "quadrupole_coupling_size_MHz": 0.18, "highest_NQR_line_MHz": 0.137}, "H9": {"Vzz_1e21_V_per_m2": 2.63, "asymmetry": 0.06, "isotope": "2H", "quadrupole_coupling_size_MHz": 0.182, "highest_NQR_line_MHz": 0.139}, "H10": {"Vzz_1e21_V_per_m2": 2.71, "asymmetry": 0.06, "isotope": "2H", "quadrupole_coupling_size_MHz": 0.188, "highest_NQR_line_MHz": 0.144}, "H11": {"Vzz_1e21_V_per_m2": 2.75, "asymmetry": 0.02, "isotope": "2H", "quadrupole_coupling_size_MHz": 0.19, "highest_NQR_line_MHz": 0.143}, "H12": {"Vzz_1e21_V_per_m2": 2.74, "asymmetry": 0.04, "isotope": "2H", "quadrupole_coupling_size_MHz": 0.189, "highest_NQR_line_MHz": 0.144}, "H13": {"Vzz_1e21_V_per_m2": 2.59, "asymmetry": 0.04, "isotope": "2H", "quadrupole_coupling_size_MHz": 0.179, "highest_NQR_line_MHz": 0.136}, "H14": {"Vzz_1e21_V_per_m2": 2.92, "asymmetry": 0.08, "isotope": "2H", "quadrupole_coupling_size_MHz": 0.202, "highest_NQR_line_MHz": 0.155}, "H15": {"Vzz_1e21_V_per_m2": 2.74, "asymmetry": 0.01, "isotope": "2H", "quadrupole_coupling_size_MHz": 0.189, "highest_NQR_line_MHz": 0.142}, "O1": {"Vzz_1e21_V_per_m2": -19.4, "asymmetry": 0.83, "isotope": "17O", "quadrupole_coupling_size_MHz": 12.0, "highest_NQR_line_MHz": 3.27}, "O2": {"Vzz_1e21_V_per_m2": 16.6, "asymmetry": 1.0, "isotope": "17O", "quadrupole_coupling_size_MHz": 10.2, "highest_NQR_line_MHz": 2.71}, "O3": {"Vzz_1e21_V_per_m2": 16.6, "asymmetry": 0.99, "isotope": "17O", "quadrupole_coupling_size_MHz": 10.3, "highest_NQR_line_MHz": 2.73}, "N": {"Vzz_1e21_V_per_m2": -10.9, "asymmetry": 0.06, "Vzz_axis": "at 70° to its shortest bond (to C)", "isotope": "14N", "quadrupole_coupling_size_MHz": 5.41, "highest_NQR_line_MHz": 4.14}}}, "ground_state": {"method": "r²SCAN+rVV10", "program": "dft", "energy_above_hull_meV_per_atom": 255, "magnetic_order": "none"}, "notes_on_the_results": {"notes": ["By Löwdin's projections, N's p orbital along the axis of Vzz holds 1.68 electrons, and the two across it 1.12 each on average. These counts move charge from anions to cations, so they compare only between sites with like neighbours, and to about 0.03 electron. In our tests such counts followed large changes of a gradient, but not always those of about 10%.", "Where the asymmetry is near 1, Vzz's sign and axis say little.", "The remaining notes are on the crystal's structure and ground state.", "Its volume ends 5% smaller than in the measured structure from which it began. The calculation leaves out thermal and zero-point expansion."]}, "run_times": {"this_property": ["r²SCAN+rVV10 single point with electric field gradients (70 atoms, 84 k-points): 36 s on 16 vCPUs (Intel Xeon).", "r²SCAN+rVV10 single point (70 atoms, 84 k-points): 48 s on 16 vCPUs (Intel Xeon).", "Together these used 22 vCPU-minutes."]}}